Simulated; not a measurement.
{"formula": "SmCoH6", "space_group": "R-3m", "property": "electric field gradients and quadrupole couplings", "method": {"name": "r²SCAN", "program": "our DFT code", "known_error": "In our tests on 74 crystals, 83 quadrupole couplings of various elements lay typically 10% from the measured ones, and within 25% four times in five, though small ones can be far off."}, "notes": ["The gradients are for atoms at rest. Vzz is the tensor's principal value of largest size. A coupling is the size of eQVzz/h, for the isotope's tabulated quadrupole moment Q (Stone, IAEA, INDC(NDS)-0833, 2021).", "Our tests had no ²H.", "Any hyperfine field from the 4f moments of Sm is left out.", "The remaining notes are on the crystal's structure and ground state.", "Sm is calculated as trivalent, with its 4f electrons held in the core, so their moment and levels are left out. Its PAW file is pslibrary's, regenerated with an added f projector that was set by agreement with VASP.", "Sm's empty 4f level may really lie below the conduction band, and narrow the gap.", "The gap in r²SCAN is usually too narrow, unless a real 4f level lies inside it."], "values": {"sites": {"Sm": {"Vzz_1e21_V_per_m2": null}, "Co": {"Vzz_1e21_V_per_m2": -1.28, "asymmetry": 0.0, "Vzz_axis": "along c", "isotope": "59Co", "quadrupole_coupling_size_MHz": 13.0, "highest_NQR_line_MHz": 2.79}, "H": {"Vzz_1e21_V_per_m2": 1.09, "asymmetry": 0.37, "isotope": "2H", "quadrupole_coupling_size_MHz": 0.075, "highest_NQR_line_MHz": 0.063}}}, "structure": {"cell": {"a": 4.376, "c": 11.156}, "sites": [["Sm", "3a", 0, 0, 0], ["Co", "3b", 0, 0, 0.5], ["H", "18h", 0.1671, 0.8329, 0.2407]], "relaxed_in": "r²SCAN", "starting_structure": "a calculated one from the Alexandria database"}, "ground_state": {"method": "r²SCAN", "program": "our DFT code", "energy_above_hull_meV_per_atom": 0, "magnetic_order_without_4f_moments": "none"}, "notes_on_the_results": {"notes": ["In 10²¹ V/m², Vzz comes out as +7.03 (asymmetry 0.00) at Sm. That isn't given as a value, since the 4f electrons are frozen as a round shell, which leaves out their own gradient.", "By Löwdin's projections, Co's d orbitals hold 7.92 electrons, and dxy + dx²−y² − (dxz + dyz)/2 − dz² is −0.05, with z along the axis of Vzz. These counts move charge from anions to cations, so they compare only between sites with like neighbours, and to about 0.03 electron. A positive imbalance makes Vzz more positive, but uneven p orbitals, which aren't counted, often outweigh it."]}, "run_times": {"this_property": ["Our DFT code, r²SCAN single point with electric field gradients (8 atoms, 9×9×9 k-mesh): 6 s on 4 vCPUs (Intel Xeon).", "Our DFT code, r²SCAN single point (8 atoms, 9×9×9 k-mesh): 8 s on 4 vCPUs (Intel Xeon).", "Together these used 56 vCPU-seconds."]}}